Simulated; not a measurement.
{"formula": "MnCr2TiO6", "space_group": "R3", "property": "band gap", "method": {"name": "HSE06, without phonons or spin–orbit coupling", "program": "dft", "known_error": "In our tests on 44 magnetic insulators of 3d metals, HSE06 missed the measured gap, mostly an edge of absorption, by 0.7 eV on average, and was usually too wide."}, "notes": ["The least direct gap is taken within one spin.", "HSE06's band edges were sought on its k-mesh, at points where the ground state's bands lie at or near their edges, and where its own levels pointed to a narrower gap. So a place that symmetry doesn't fix is usually taken from those bands, and is only rough.", "Excitations within a partly filled d shell can absorb light far below this gap.", "Coordinates of k are in the reciprocal axes of the conventional cell.", "The remaining notes are on the crystal's structure and ground state.", "r²SCAN+U can choose the wrong magnetic order, or give one to a crystal that really has none."], "values": {"band_gap_eV": 3.11, "gap_type": "indirect", "valence_top_at": "near k = (0, 0, 0.62)", "conduction_bottom_at": "zone-boundary point k = (0, 0.5, 1)", "least_direct_gap_eV": 3.27, "least_direct_gap_at": "zone-boundary point k = (0, 0.5, 1)", "sizes_of_the_largest_moments_within_atomic_spheres_μB": {"Mn": 4.09, "Cr": 2.48}}, "structure": {"cell": {"a": 5.076, "c": 13.759}, "sites": [["Mn", "3a", 0, 0, 0], ["Cr", "3a", 0, 0, 0.2106], ["Cr", "3a", 0, 0, 0.7111], ["Ti", "3a", 0, 0, 0.5091], ["O", "9b", -0.0028, 0.3162, 0.1197], ["O", "9b", 0.0574, 0.6954, 0.2798]], "relaxed_in": "r²SCAN+U (U = 1.7 eV on Mn, 1 eV on Cr and 1.4 eV on Ti)", "starting_structure": "a calculated one from the Alexandria database"}, "ground_state": {"method": "r²SCAN+U", "program": "dft", "energy_above_hull_meV_per_atom": 48, "band_gap_eV": 2.15, "magnetic_order": "ferrimagnetic"}, "notes_on_the_results": {"notes": ["Both edges belong to the minority spin."]}, "run_times": {"this_property": ["HSE06 single point with band energies (10 atoms, 4×4×4 k-mesh, bands at 3 k-points, spin-polarised): 26 s on 16 vCPUs (AMD EPYC)."]}}